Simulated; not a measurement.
{"reaction": "[TiO(H₂O)₅]²⁺ + NO₃⁻ + H⁺ ⇌ [Ti(NO₃)(OH)(H₂O)₄]²⁺ + H₂O", "what": "Exchange of hydroxide, oxide or water for NO₃⁻, and a proton, to give Ti(IV) with 1 × nitrate, at a net charge of +2", "ligand": {"name": "nitrate", "as_a_neutral_molecule": "HNO₃", "SMILES_without_its_movable_protons,_and_with_its_donors_numbered": "[O-:1][N+]([O-:2])=[O:3]"}, "about": "An equilibrium in water at 25 °C and infinite dilution, of the sort that decides what wet etches, cleans and polishes dissolve and keep in solution. A complex here has one central atom, and is given in its lowest form found, with whatever number of bound waters that has. Ions and ligands are crossed to fill series, so many of these species would really precipitate, polymerise or react further, or form too slowly to be seen, and none of that is considered.", "series": ["Exchange of hydroxide, oxide or water for NO₃⁻, and a proton, to give M(IV) with 1 × nitrate, at a net charge of +2", "Exchange of hydroxide, oxide or water for L, with a charge of −1, and a proton, to give Ti(IV) with 1 × L, at a net charge of +2", "Exchange of hydroxide, oxide or water for NO₃⁻, and a proton, to give Ti(IV) with n × nitrate, at a net charge of +2", "Exchange of hydroxide, oxide or water for NO₃⁻, and a proton, to give Ti(IV) with 1 × nitrate, at a net charge of q"], "method": {"solvent": "There are two models of the water, both inside a continuum. The fuller one gives each solute 12 explicit outer waters, beyond any that are bound to its centre. The other has no outer waters. The continuum has no hydrogen bonds, and hydrates small or highly charged ions too weakly, so without outer waters a reaction that neutralises charge is often too favourable by many powers of ten.", "structures": "The learned potential OrbMol-v2, with a cheap continuum and corrections from DFT, searched the number of bound waters, the donors, the protons' places, the shape and the conformation. The lowest forms were then relaxed in B3LYP-D4 by PySCF, in C-PCM water with SMD's radii, with def2-SVP on H to F, def2-TZVP on heavier atoms (less the main groups' f functions), and diffuse functions on N, chalcogens and halogens. They were ranked by their free energy in ωB97M-V, the main method, less 8 kJ/mol for each bound water, which is our estimate of its gain from outer waters. The lowest was given outer waters, as were any close second and any likely form with one or two more bound waters, which may last only among outer ones. The lowest of those was then taken, by that method and the potential's vibrations, or by DFT's own where those were in doubt. It's used in every method. The model with no outer waters uses the form from which that cluster was begun, which needn't be its own lowest. Except under its clusters, a species is described below as it is with no outer waters.", "outer_waters": "The learned potential searched about 250 arrangements of the outer waters on that form, and B3LYP-D4 relaxed the whole of the likeliest cluster in which the solute keeps its protons and ligands. Its vibrations are from one-sided differences of DFT's forces, less the potential's estimate of their anharmonic error. A solute X has the chemical potential of X(H₂O)₁₂, less that of (H₂O)₁₂ at a twelfth of the liquid's concentration. One minimum so stands for the liquid's many arrangements. Bound waters may come off as it relaxes, which leaves more than 12 outer ones, and those further ones are subtracted at water's own chemical potential. The solute's conformation isn't searched again among the waters, so it may keep an inner hydrogen bond that they would really open. A free ligand, or an ion with only water's ligands, usually has the mean of two or three independent searches. Any CCSD(T) value with outer waters is ωB97M-V's, plus what CCSD(T) changes in the reaction without them, in which each proton is for this counted as H₃O⁺ less H₂O. There is none if a species has another form among the waters.", "free_energies": "All methods share the terms for nuclear motion: a rigid rotor with B3LYP-D4's unscaled harmonic vibrations, from differences of its forces, with Grimme's free-rotor entropy for modes under about 100 cm⁻¹. Small imaginary wavenumbers, which waters' nearly free turns often give, count as real. The terms include the spin's multiplicity and the symmetry number, which for a complex and its clusters is that of its donors on the nearest ideal polyhedron, halved if it's chiral and its ligand isn't. A linear complex has the whole molecule's, if that is larger. Other forms, conformers and orbital degeneracy aren't counted. Solutes are at 1 mol/L, and water is the pure liquid.", "stand_ins": "So it searched again, with a closed-shell element standing in for the centre, for the outer waters of [TiO(H₂O)₅]²⁺, and for the outer waters of [Ti(NO₃)(OH)(H₂O)₄]²⁺. DFT relaxed both results with the real element, and the second was taken if it was clearly lower or a new form.", "energies": "Final energies are single points by PySCF, in the def2-TZVPD basis with density fitting, in SMD's continuum of water at 25 °C, with SMD18's radii for Br and I and at least 2 Å for each metal. Elements past Kr have def2's scalar-relativistic core potentials, and there is no other relativity, no spin–orbit coupling and no counterpoise correction. The second continuum is C-PCM, with 1.2 times the van der Waals radii (1.32 Å for H, and at least 2.4 Å for metals) and no surface tensions. The values in a vacuum are on the same structures. There most ions with two or more negative charges don't bind their last electrons, which only the basis holds in. CCSD(T) is a composite estimate of its basis limit in a vacuum, with ωB97M-V's solvation energy added: Hartree–Fock in quadruple zeta, MP2's correlation extrapolated from triple and quadruple zeta (both by PySCF), and Psi4's DLPNO-CCSD(T) less its local MP2 in triple zeta, with its normal cut-offs, but for a tight one on pairs and looser ones on triples. The bases are jun-cc-pV(n+d)Z for H, B to F and Al to Cl, cc-pwCVnZ for the d block, and aug-cc-pwCVnZ less its highest diffuse shell for the heavier p block, with core potentials from Cu on. The d block's outer cores and the heavier p block's d shells are correlated, and other cores are frozen. On 14 small reactions of ours, the local approximation was 0.014 eV (0.6% of their mean size) from canonical CCSD(T) on average, and at most 0.04 eV (3%), and bound every complex a little too weakly. The local approximation can err more for a metal's oxo ions than for other species. On seven such reactions it was within 0.04 eV of canonical CCSD(T) for four, and off by 1.0, 2.2 and 2.3 powers of ten for the rest, the last being for HMnO₄'s pKa with no outer waters, which it puts at −2.0 against the canonical −4.3 (about 50% off).", "water": "With outer waters, a water molecule's chemical potential is the step from (H₂O)₁₂ to (H₂O)₁₃, by the means of about 16 searches of each. Without them, it's that of one molecule in the continuum, at 55.34 mol/L.", "protons": "With outer waters, the proton's chemical potential is calculated, as the step from (H₂O)₁₂ to H⁺(H₂O)₁₂. Without them it isn't calculated: its hydration free energy is −1112.5 kJ/mol, which Tissandier and colleagues derived from measurements (as given by Kelly, Cramer and Truhlar, J. Phys. Chem. B 111, 408).", "properties": "Charges, spins and Wiberg's bond orders are of ωB97M-V's orbitals in SMD, in intrinsic atomic orbitals that are built on the free atoms' Hartree–Fock orbitals. The frontier levels are that calculation's too, where the lowest empty one is often a diffuse state, and the dipole is about the centre of mass.", "tests": "Of 464 species that were searched again with twice the starts, 13 came out over 14 kJ/mol lower with outer waters, which is 2.5 powers of ten in a constant, and 13 as much higher. The largest fall was 25 kJ/mol. Of 925 searches of outer waters on ions that had several, 1 ended over 25 kJ/mol above their middle one, or the lower of two. Such a stray is left out, but wouldn't be noticed in a complex with a ligand, which nearly always has only one. In 189 reactions with no outer waters, ωB97M-V/def2-QZVPPD was 2.9 kJ/mol from the main method on average (4.2% of their free energies' mean size). In 189 reactions with no outer waters, ωB97M-V by Psi4 was 0.9 kJ/mol from the main method on average (1.3% of their free energies' mean size).", "runs": "The runs below include those on rival forms, whose warnings needn't apply to the forms that are used."}, "results": [{"model": "with 12 outer waters", "equation": "[TiO(H₂O)₅]²⁺ + NO₃⁻ + H⁺ ⇌ [Ti(NO₃)(OH)(H₂O)₄]²⁺ + H₂O", "known_error": "We found too few measured constants of this sort to check it. As a rough guide, this is the check of our binding constants. Against 553 binding constants that were measured, or follow from measured constants, ωB97M-V's values with 12 outer waters were 2.5 powers of ten off on average (50% of their mean size), with a mean error of +1.8.", "scatter": "Independent searches of one solute's outer waters scatter by about 6 kJ/mol, which here is a standard deviation of about 1.4 in the value.", "log₁₀ K of exchange": {"ωB97M-V": -5.8, "PBE0-D3(BJ)": -6.3, "r²SCAN-D4": -3.2}}, {"model": "with no outer waters", "equation": "[TiO(H₂O)₅]²⁺ + NO₃⁻ + H⁺ ⇌ [Ti(NO₃)(OH)(H₂O)₄]²⁺ + H₂O", "known_error": "We found too few measured constants of this sort to check it. As a rough guide, this is the check of our binding constants. Against 553 binding constants that were measured, or follow from measured constants, ωB97M-V's values with no outer waters were 9.3 powers of ten off on average (185% of their mean size), with a mean error of +9.3.", "log₁₀ K of exchange": {"ωB97M-V": -8.9, "PBE0-D3(BJ)": -6.0, "r²SCAN-D4": -3.4, "LC-ωPBE-D3(BJ)": -8.0}, "in_another_continuum": {"ωB97M-V in C-PCM": -7.9}}], "free_energy's_parts_kJ_per_mol": {"ωB97M-V energy in a vacuum": -1353.2, "ωB97M-V SMD solvation": 229.2, "the protons' cited hydration": 1112.5, "B3LYP-D4 nuclear motion, with spin and symmetry": 62.0, "total with no outer waters": 50.6, "ωB97M-V change to the model with outer waters": -17.6, "total with 12 outer waters": 33.0}, "second_search": {"about": "The species were searched again, with twice the starts and other random numbers, and their outer waters once more. The record's other values are the first search's.", "equation": "[TiO(H₂O)₅]²⁺ + NO₃⁻ + H⁺ ⇌ [Ti(NO₃)(OH)(H₂O)₄]²⁺ + H₂O", "ωB97M-V's log₁₀ K of exchange": {"with 12 outer waters": -6.2, "with no outer waters": -9.7}, "ωB97M-V_free_energy_above_the_first_search's_form_with_no_outer_waters_kJ_per_mol": {"[TiO(H₂O)₅]²⁺": -0.3, "NO₃⁻": 0.0, "[Ti(NO₃)(OH)(H₂O)₄]²⁺": 4.7}}, "species": [{"species": "[TiO(H₂O)₅]²⁺", "spin": "singlet", "coordination_number": 6, "shape": "octahedral", "opposite_each_other": ["H₂O and H₂O", "H₂O and H₂O", "H₂O and O"], "bonds_to_the_centre": [{"donor": "O", "B3LYP-D4_lengths_Å": [1.616], "ωB97M-V_bond_orders": [2.12]}, {"donor": "H₂O", "B3LYP-D4_lengths_Å": [2.069, 2.074, 2.078, 2.078, 2.309], "ωB97M-V_bond_orders": [0.4, 0.4, 0.39, 0.39, 0.18]}], "ωB97M-V_charges_e": {"Ti": 1.46, "H₂O, on average": 0.22, "O": -0.54}, "most_positive_proton": {"on": "O", "ωB97M-V_charge_e": 0.457, "B3LYP-D4_bond_length_Å": 0.972}, "ωB97M-V_levels_eV": {"highest filled": -12.238, "lowest empty": -0.121}, "ωB97M-V_dipole_D": 10.23, "ωB97M-V_SMD_solvation_energy_kJ_per_mol": -983.9, "CCSD_T1_diagnostic": 0.0226, "B3LYP-D4_zero_point_energy_kJ_per_mol": 331.2, "symmetry_number": 4, "searched": {"relaxations by the learned potential": 264, "constitutions ranked by DFT": 16, "forms that DFT began to relax": 6}, "other_forms": [{"form": "[Ti(OH)₂(H₂O)₄]²⁺", "spin": "singlet", "shape": "octahedral", "donors": {"H₂O": 4, "OH": 2}, "free_energy_above_it_with_no_outer_waters_kJ_per_mol": {"ωB97M-V": 10.5, "PBE0-D3(BJ)": 5.5, "r²SCAN-D4": -2.2, "LC-ωPBE-D3(BJ)": 15.5}}, {"form": "[TiO(H₂O)₆]²⁺", "spin": "singlet", "shape": "pentagonal bipyramidal", "donors": {"O": 1, "H₂O": 6}, "free_energy_above_it_with_no_outer_waters_kJ_per_mol": {"ωB97M-V": 32.3, "PBE0-D3(BJ)": 35.7, "r²SCAN-D4": 27.1, "LC-ωPBE-D3(BJ)": 39.4}}], "forms_compared_with_outer_waters": {"about": "Each is from its own search, and as DFT left it. Their free energies are by ωB97M-V and the learned potential's vibrations, and are unsure by about 10 kJ/mol. ", "forms": [{"form": "[TiO(H₂O)₅]²⁺", "spin": "singlet", "shape": "octahedral", "donors": {"H₂O": 5, "O": 1}, "free_energy_kJ_per_mol": 0}, {"form": "[Ti(OH)₂(H₂O)₄]²⁺", "spin": "singlet", "shape": "octahedral", "donors": {"H₂O": 4, "OH": 2}, "free_energy_kJ_per_mol": 2}, {"form": "[TiO(H₂O)₆]²⁺", "spin": "singlet", "shape": "pentagonal bipyramidal", "donors": {"H₂O": 6, "O": 1}, "free_energy_kJ_per_mol": 41}]}, "its_clusters_with_outer_waters": [{"hydrogen_bonds_given_to_the_outer_waters": 9, "hydrogen_bonds_taken_from_them": 2, "ωB97M-V_charge_on_them_e": 0.73, "B3LYP-D4_bonds_to_the_centre_Å": {"O": [1.625], "H₂O": [2.032, 2.038, 2.077, 2.08, 2.508]}, "ωB97M-V_chemical_potential_less_that_with_no_outer_waters_kJ_per_mol": -43.9}, {"hydrogen_bonds_given_to_the_outer_waters": 10, "hydrogen_bonds_taken_from_them": 2, "ωB97M-V_charge_on_them_e": 0.79, "B3LYP-D4_bonds_to_the_centre_Å": {"O": [1.629], "H₂O": [2.034, 2.04, 2.065, 2.065, 2.54]}, "ωB97M-V_chemical_potential_less_that_with_no_outer_waters_kJ_per_mol": -38.7}]}, {"species": "NO₃⁻", "spin": "singlet", "ωB97M-V_most_negative_donor's_charge_e": -0.6, "ωB97M-V_levels_eV": {"highest filled": -9.76, "lowest empty": 1.329}, "ωB97M-V_dipole_D": 0.0, "ωB97M-V_SMD_solvation_energy_kJ_per_mol": -255.6, "CCSD_T1_diagnostic": 0.0188, "B3LYP-D4_zero_point_energy_kJ_per_mol": 36.6, "symmetry_number": 6, "searched": {"relaxations by the learned potential": 132, "constitutions ranked by DFT": 1, "forms that DFT began to relax": 1}, "its_clusters_with_outer_waters": [{"hydrogen_bonds_given_to_the_outer_waters": 0, "hydrogen_bonds_taken_from_them": 5, "ωB97M-V_charge_on_them_e": -0.22, "ωB97M-V_chemical_potential_less_that_with_no_outer_waters_kJ_per_mol": 8.0}, {"hydrogen_bonds_given_to_the_outer_waters": 0, "hydrogen_bonds_taken_from_them": 5, "ωB97M-V_charge_on_them_e": -0.22, "ωB97M-V_chemical_potential_less_that_with_no_outer_waters_kJ_per_mol": 6.3}, {"hydrogen_bonds_given_to_the_outer_waters": 0, "hydrogen_bonds_taken_from_them": 6, "ωB97M-V_charge_on_them_e": -0.24, "ωB97M-V_chemical_potential_less_that_with_no_outer_waters_kJ_per_mol": 8.5}]}, {"species": "[Ti(NO₃)(OH)(H₂O)₄]²⁺", "spin": "singlet", "coordination_number": 7, "shape": "pentagonal bipyramidal", "opposite_each_other": ["H₂O and H₂O", "H₂O and O of NO₃", "H₂O and OH"], "bonds_to_the_centre": [{"donor": "O of NO₃", "B3LYP-D4_lengths_Å": [2.128, 2.134], "ωB97M-V_bond_orders": [0.41, 0.41]}, {"donor": "OH", "B3LYP-D4_lengths_Å": [1.717], "ωB97M-V_bond_orders": [1.43]}, {"donor": "H₂O", "B3LYP-D4_lengths_Å": [2.079, 2.086, 2.092, 2.092], "ωB97M-V_bond_orders": [0.42, 0.42, 0.4, 0.35]}], "ωB97M-V_charges_e": {"Ti": 1.53, "NO₃": -0.45, "H₂O, on average": 0.25, "OH": -0.08}, "most_positive_proton": {"on": "O", "ωB97M-V_charge_e": 0.458, "B3LYP-D4_bond_length_Å": 0.974}, "ωB97M-V_levels_eV": {"highest filled": -12.34, "lowest empty": -1.111}, "ωB97M-V_dipole_D": 18.66, "ωB97M-V_SMD_solvation_energy_kJ_per_mol": -979.4, "CCSD_T1_diagnostic": 0.025, "B3LYP-D4_zero_point_energy_kJ_per_mol": 339.1, "symmetry_number": 1, "searched": {"relaxations by the learned potential": 528, "constitutions ranked by DFT": 45, "forms that DFT began to relax": 13}, "B3LYP-D4_harmonic_wavenumbers_cm⁻¹": "57i 57 73 78 104 124 143 164 174 208 215 221 231 236 245 264 284 294 318 333 359 363 387 395 429 461 494 633 676 703 716 733 784 790 836 1092 1273 1555 1574 1575 1586 1652 3704 3708 3714 3730 3770 3782 3789 3790 3814", "B3LYP-D4_atoms_Å": "Ti 0.000 0.000 0.000; O 2.653 2.658 -0.283; N 1.811 1.817 -0.194; O 0.681 1.863 -0.787; O 1.924 0.755 0.508; O 0.937 -0.903 -1.638; O -1.374 0.614 -1.434; O -1.384 -1.566 -0.092; O 0.994 -1.493 1.065; O -0.812 0.667 1.358; H 1.559 -1.646 -1.569; H 0.598 -0.870 -2.548; H -1.096 1.141 -2.204; H -2.022 -0.045 -1.740; H -1.149 -2.365 -0.598; H -1.785 -1.858 0.746; H 1.967 -1.482 1.115; H 0.721 -2.422 0.974; H -1.304 0.917 2.157", "its_clusters_with_outer_waters": [{"hydrogen_bonds_given_to_the_outer_waters": 8, "hydrogen_bonds_taken_from_them": 2, "ωB97M-V_charge_on_them_e": 0.74, "B3LYP-D4_bonds_to_the_centre_Å": {"O of NO₃": [2.144, 2.195], "OH": [1.778], "H₂O": [2.027, 2.062, 2.068, 2.069]}, "ωB97M-V_chemical_potential_less_that_with_no_outer_waters_kJ_per_mol": -53.3}], "the_first_cluster's_B3LYP-D4_atoms_Å": "Ti 0.000 0.000 0.000; O 1.353 3.542 -0.332; N 0.913 2.429 -0.245; O 0.005 1.956 -0.994; O 1.312 1.577 0.623; O 1.469 -0.596 -1.318; O -1.196 -0.160 -1.628; O -0.638 -1.957 0.200; O 1.233 -0.736 1.489; O -1.329 0.446 1.094; H 2.444 -0.469 -1.171; H 1.349 -1.164 -2.134; H -0.961 0.335 -2.479; H -1.668 -0.996 -1.904; H -0.454 -2.625 -0.550; H -1.615 -1.978 0.394; H 2.216 -0.478 1.585; H 1.167 -1.690 1.646; H -2.190 -0.055 1.146; O -2.427 -2.595 3.506; H -1.774 -3.242 3.168; H -1.885 -1.807 3.746; O 1.234 -2.240 -3.378; H 2.047 -2.417 -3.874; H 0.535 -2.031 -4.047; O 0.300 -5.827 -0.003; H 0.109 -5.340 0.831; H 1.226 -6.102 0.071; O 4.104 -0.178 -1.006; H 4.679 -0.875 -1.362; H 4.392 0.640 -1.444; O -0.950 -0.258 3.908; H -0.949 0.057 2.983; H -0.019 -0.450 4.098; O -0.265 -3.726 -1.626; H 0.036 -4.544 -1.156; H 0.434 -3.425 -2.248; O -3.096 -1.529 1.131; H -3.023 -1.962 2.026; H -3.991 -1.682 0.796; O -0.375 -4.138 2.155; H 0.410 -4.031 2.715; H -0.360 -3.364 1.558; O -2.354 -2.328 -2.642; H -3.277 -2.561 -2.461; H -1.798 -3.058 -2.283; O -0.948 -1.604 -4.887; H -1.192 -1.967 -5.752; H -1.614 -1.934 -4.241; O -0.680 0.945 -3.934; H 0.242 1.235 -4.011; H -0.736 0.111 -4.457; O 3.740 -0.183 1.714; H 4.012 -0.108 0.769; H 3.902 0.691 2.102"}], "run_times": ["a search by a learned potential (OrbMol-v2, with a cheap continuum), with single points by B3LYP-D4 in C-PCM water in PySCF, 4 runs (3 to 22 atoms): 18 to 430 s each on 8 vCPUs (AMD EPYC, Intel Xeon).", "relaxation of the likeliest forms by B3LYP-D4 in C-PCM water, in PySCF, 8 runs (17 to 25 atoms): 230 to 896 s each on 8 vCPUs (AMD EPYC, Intel Xeon).", "a search by a learned potential (OrbMol-v2, with a cheap continuum), with single points and forces by B3LYP-D4 in C-PCM water in PySCF, 3 runs (20 to 25 atoms): 174 to 936 s each on 8 vCPUs (AMD EPYC, Intel Xeon).", "relaxation of the likeliest forms by B3LYP-D4 in C-PCM water, in PySCF, 3 runs (3 to 4 atoms): 17 to 21 s each on 4 vCPUs (AMD EPYC).", "vibrations by B3LYP-D4 in C-PCM water, in PySCF, 3 runs (3 to 4 atoms): 5 to 17 s each on 4 vCPUs (AMD EPYC, Intel Xeon).", "def2-TZVPD single points in PySCF, in four functionals in SMD water, and in ωB97M-V also in C-PCM and a vacuum, 23 runs (3 to 22 atoms): 11 to 1,532 s each on 4 vCPUs (AMD EPYC, Intel Xeon).", "vibrations by B3LYP-D4 in C-PCM water, in PySCF, 9 runs (17 to 20 atoms): 204 to 451 s each on 16 vCPUs (AMD EPYC, Intel Xeon).", "a search for forms with more bound waters by a learned potential (OrbMol-v2, with a cheap continuum), with single points by B3LYP-D4 in C-PCM water in PySCF, 2 runs (20 atoms): 45 to 55 s each on 8 vCPUs (AMD EPYC).", "a search of outer waters by a learned potential (OrbMol-v2, with a cheap continuum), 14 runs (40 to 56 atoms): 620 to 1,646 s each on 32 vCPUs (AMD EPYC, Intel Xeon).", "relaxation with outer waters by B3LYP-D4 in C-PCM water, in PySCF, 24 runs (40 to 56 atoms): 299 to 4,178 s each on 16 vCPUs (AMD EPYC, Intel Xeon).", "a search of outer waters by a learned potential (OrbMol-v2, with a cheap continuum), with a closed-shell stand-in for the centre, 10 runs (53 to 56 atoms): 1,026 to 2,131 s each on 32 vCPUs (AMD EPYC, Intel Xeon).", "def2-TZVPD single points in PySCF, in three functionals in SMD water, 8 runs (53 to 56 atoms): 1,026 to 1,744 s each on 16 vCPUs (AMD EPYC, Intel Xeon).", "vibrations with outer waters by B3LYP-D4 in C-PCM water, in PySCF, 14 runs (40 to 55 atoms): 1,091 to 3,032 s each on 32 vCPUs (AMD EPYC, Intel Xeon).", "def2-TZVPD single points in PySCF, in three functionals in SMD water, 4 runs (40 atoms): 998 to 1,129 s each on 8 vCPUs (AMD EPYC, Intel Xeon).", "def2-TZVPD single points in PySCF, in three functionals in SMD water, 2 runs (55 atoms): 947 to 1,138 s each on 32 vCPUs (AMD EPYC).", "a search by a learned potential (OrbMol-v2, with a cheap continuum), with single points by B3LYP-D4 in C-PCM water in PySCF, 3 runs (4 to 25 atoms): 33 to 486 s each on 16 vCPUs (AMD EPYC, Intel Xeon).", "a search by a learned potential (OrbMol-v2, with a cheap continuum), with single points and forces by B3LYP-D4 in C-PCM water in PySCF, 3 runs (23 to 25 atoms): 217 to 604 s each on 16 vCPUs (AMD EPYC, Intel Xeon)."]}